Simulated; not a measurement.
{"formula": "HfTi4Os", "space_group": "C2/m", "property": "plasma frequency and Fermi velocity", "method": {"name": "r²SCAN", "program": "The DFT code and BoltzTraP2 26.3.1", "known_error": "In our tests on 28 metals, its plasma frequencies missed the measured ones by 13% in the median and were mostly too high, most of all in the magnets Fe and FeSn, at 1.7 and 2.6 times the measured."}, "notes": ["BoltzTraP2 interpolated the bands from 4016 irreducible k-points. The sums over the Fermi surface are at 300 K, without spin–orbit coupling. The plasma frequency is Drude's, unscreened. All electrons are taken to have one mean free path λ, which isn't calculated. Correlations that make electrons heavier are left out."], "values": {"plasma_frequency_eV": 2.57, "rms_fermi_velocity_1e5_m_per_s": 2.39, "resistivity_times_mean_free_path_1e-16_ohm_m2": 20.2, "lowest_plasma_frequency_eV": 2.4, "highest_plasma_frequency_eV": 2.74, "resistivity_times_mean_free_path_along_best_axis_1e-16_ohm_m2": 17.8, "resistivity_times_mean_free_path_along_worst_axis_1e-16_ohm_m2": 23.9}, "structure": {"cell": {"a": 9.799, "b": 4.505, "c": 5.56, "beta": 123.23}, "sites": [["Hf", "2a", 0, 0, 0], ["Ti", "4i", 0.2952, 0, 0.6453], ["Ti", "4i", 0.3474, 0, 0.1893], ["Os", "2c", 0, 0, 0.5]], "relaxed_in": "r²SCAN", "starting_structure": "a calculated one from the Alexandria database"}, "ground_state": {"method": "r²SCAN", "program": "dft", "energy_above_hull_meV_per_atom": 11, "magnetic_order": "none"}, "notes_on_the_results": {"notes": ["The plasma frequency is 2.74 eV along b, 2.55 at 15° from c and 2.40 at 15° from the normal to the bc plane, with a root mean square of 2.57. On their own k-mesh, these sums have 0.76 states per eV and atom at the Fermi level.", "The resistivity times λ is 17.8 × 10⁻¹⁶ Ω m² along b, 19.9 at 6° from c and 23.9 at 6° from the normal to the bc plane, with a harmonic mean of 20.2."]}, "run_times": {"this_property": ["r²SCAN single point with band energies (6 atoms, 480 k-points, bands at 198 k-points): 48 s on 4 vCPUs (Intel Xeon).", "r²SCAN single point with band energies, 7 runs (6 atoms, 480 k-points): from 14 s (bands at 320 k-points) to 31 s (bands at 2,008 k-points) on 16 vCPUs (Intel Xeon), summing to 2.4 min.", "BoltzTraP2, band interpolation and Boltzmann transport, 3 runs (6 atoms, 6 bands): from 4 s (198 irreducible k-points) to 11 s (1,482 irreducible k-points) on 4 vCPUs (Intel Xeon), summing to 20 s.", "BoltzTraP2, band interpolation and Boltzmann transport (6 atoms, 6 bands, 4,016 irreducible k-points): 31 s on 32 vCPUs (AMD EPYC).", "Together these used 59 vCPU-minutes."]}}